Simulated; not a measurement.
{"series": "Loss of C2H4 from MCp(C2H4)2 as a neutral molecule, in the gas", "what_changes": "the central atom, M", "about": "These values are gathered from the members' own records, and the series may have further members that aren't given here. A pair of members is compared in the methods that have both. The methods disagree on it if two put it in opposite orders, each by more than any stated margin, and it's otherwise too close to tell if one is within that margin. Signs are counted likewise. A percentage is null where the mean size is within the margin. Agreement between methods doesn't show that they're right.", "quantities": [{"quantity": "the reaction's enthalpy at 298 K, in kJ/mol", "methods_and_checks": ["Single points, in Gaussian bases, on PBE0-D3(BJ) structures, with shared vibrational and spin–orbit terms. CCSD(T) is in a triple-zeta basis, with MP2's correction to quadruple zeta. A member may never have been made. The check that follows covers only the members that are marked as within it. On 25 measured binding enthalpies of neutral ligands (mostly CO on transition metals, and amines and ethers on group 13), ωB97M-V is off by a mean of 13 kJ/mol (12%), and misses the marks that were set beforehand."], "members": [{"member": "CoCp(C2H4)2", "note": "It's within the check. ωB97M-V's reaction energy is 74 kJ/mol below CCSD(T)'s 128 (both electronic), so the main value is unsure. CCSD(T) is unsure for CoCp(C2H4)2, whose T1 diagnostic is 0.042. Its own record has more doubts. ", "ωB97M-V": 45.0, "PBE0-D3(BJ)": 51.6, "r²SCAN-D4": 107.2, "ωB97M(2)": 237.0, "CCSD(T)": 118.6}, {"member": "RhCp(C2H4)2", "ωB97M-V": 158.0, "PBE0-D3(BJ)": 171.8, "r²SCAN-D4": 180.8, "ωB97M(2)": 181.3, "CCSD(T)": 173.2}, {"member": "IrCp(C2H4)2", "ωB97M-V": 202.2, "PBE0-D3(BJ)": 211.3, "r²SCAN-D4": 210.0, "ωB97M(2)": 217.7, "CCSD(T)": 205.8}], "agreement": {"margin": 4.0, "all methods": {"on_each_member's_sign": {"agree": 3, "disagree": 0}, "on_each_pair's_order": {"agree": 1, "disagree": 2}}, "PBE0-D3(BJ) against ωB97M-V": {"on_each_member's_sign": {"agree": 3, "disagree": 0}, "on_each_pair's_order": {"agree": 3, "disagree": 0}, "mean_difference": 9.83, "mean_absolute_difference_as_percent_of_the_mean_size": 7.3, "mean_absolute_difference_in_changes_between_members_as_percent_of_their_mean_size": 4.6}, "r²SCAN-D4 against ωB97M-V": {"on_each_member's_sign": {"agree": 3, "disagree": 0}, "on_each_pair's_order": {"agree": 3, "disagree": 0}, "mean_difference": 30.9, "mean_absolute_difference_as_percent_of_the_mean_size": 22.9, "mean_absolute_difference_in_changes_between_members_as_percent_of_their_mean_size": 34.6}, "ωB97M(2) against ωB97M-V": {"on_each_member's_sign": {"agree": 3, "disagree": 0}, "on_each_pair's_order": {"agree": 1, "disagree": 2}, "mean_difference": 76.9, "mean_absolute_difference_as_percent_of_the_mean_size": 57.0, "mean_absolute_difference_in_changes_between_members_as_percent_of_their_mean_size": 112.3}, "CCSD(T) against ωB97M-V": {"on_each_member's_sign": {"agree": 3, "disagree": 0}, "on_each_pair's_order": {"agree": 3, "disagree": 0}, "mean_difference": 30.8, "mean_absolute_difference_as_percent_of_the_mean_size": 22.8, "mean_absolute_difference_in_changes_between_members_as_percent_of_their_mean_size": 44.5}}}]}